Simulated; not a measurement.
{"formula": "MgGaBi", "space_group": "F-43m", "property": "band gap", "method": {"name": "HSE06, without phonons or spin–orbit coupling, but for the values that name the coupling", "program": "dft", "known_error": "In our tests on 27 semiconductors to which it gave under 1 eV, HSE06 missed the measured gap by 0.2 eV on average."}, "notes": ["HSE06's band edges were sought on its k-mesh, at points where the ground state's bands lie at or near their edges, and where its own levels pointed to a narrower gap. So a place that symmetry doesn't fix is usually taken from those bands, and is only rough.", "The change that spin–orbit coupling makes to the gap is from HSE06 made self-consistent with it.", "In our tests on 16 gaps under 4 eV, HSE06 with the coupling was 0.2 eV narrower than measured on average, and it can be 1 eV narrower in an ionic crystal.", "Coordinates of k are in the reciprocal axes of the conventional cell."], "caution": "Some of these results are doubtful; see the notes after them.", "structure": {"cell": {"a": 6.81}, "sites": [["Mg", "4a", 0, 0, 0], ["Ga", "4c", 0.25, 0.25, 0.25], ["Bi", "4d", 0.75, 0.75, 0.75]], "relaxed_in": "r²SCAN+rVV10", "starting_structure": "a calculated one from the Alexandria database"}, "values": {"band_gap_eV": 0.41, "gap_type": "indirect", "valence_top_at": "near k = (0.36, 0.36, 0)", "conduction_bottom_at": "near k = (0.57, 0.5, 0.42)", "least_direct_gap_eV": 0.53, "least_direct_gap_at": "near k = (0.36, 0.36, 0)", "band_gap_with_spin_orbit_eV": 0.0}, "ground_state": {"method": "r²SCAN+rVV10", "program": "dft", "energy_above_hull_meV_per_atom": 155, "band_gap_eV": 0.28, "band_gap_with_spin_orbit_eV": 0.0, "magnetic_order": "none"}, "notes_on_the_results": {"notes": ["With the coupling, any gap is under 0.05 eV."]}, "run_times": {"this_property": ["HSE06 single point with band energies, 4 runs (3 atoms, 6×6×6 k-mesh): from 7 s (bands at 10 k-points) to 18 s (bands at 11 k-points) on 16 vCPUs, summing to 47 s.", "HSE06+SOC single point with band energies (3 atoms, 6×6×6 k-mesh, bands at 2 k-points): 1.8 min on 16 vCPUs (Intel Xeon).", "Together these used 41 vCPU-minutes."]}}